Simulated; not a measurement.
{"formula": "La2BiO2", "space_group": "I4/mmm", "property": "Bader charges", "method": {"name": "r²SCAN, with Bader's analysis of the density", "program": "our DFT code", "known_error": "In our tests on over 100 crystals, our DFT code's and VASP's mean charges of an element differed by 0.01 e in the median, and by about 0.3 e at most, in perchlorates, where our DFT code's match a calculation with all the electrons."}, "notes": ["A Bader charge is not an oxidation state: in a salt it's usually smaller, and in an alloy it also counts how the atoms share the space.", "Our own script averages the atoms' charges, and gives any maximum of the density on a bond between two like atoms of a non-metal or metalloid to those atoms.", "Electrons between the atoms, as in an electride, count as an atom's unless the density has a maximum there.", "The values leave out spin–orbit coupling."], "values": {"mean_charges_e": {"La": 1.96, "Bi": -1.21, "O": -1.36}, "mean_basin_volumes_Å3": {"La": 21.2, "Bi": 48.3, "O": 13.9}}, "structure": {"cell": {"a": 4.078, "c": 14.244}, "sites": [["La", "4e", 0, 0, 0.3352], ["Bi", "2a", 0, 0, 0], ["O", "4d", 0, 0.5, 0.25]], "relaxed_in": "r²SCAN", "starting_structure": "a calculated one from the Materials Project"}, "ground_state": {"method": "r²SCAN", "program": "our DFT code", "energy_above_hull_meV_per_atom": 0, "magnetic_order": "none"}, "run_times": {"this_property": ["Our DFT code, r²SCAN single point with Bader charges (5 atoms, 800 k-points): 8 s on 4 vCPUs (AMD EPYC)."]}}